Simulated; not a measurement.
{"formula": "K3Bi", "space_group": "P6_3/mmc", "property": "spin–orbit splittings at the band edges", "method": {"name": "r²SCAN with spin–orbit coupling", "program": "dft", "known_error": "In our tests on 11 semiconductors with no atom heavier than tellurium, r²SCAN's split-off energies were typically 5% under the measured ones (in Carrier and Wei, arXiv:cond-mat/0403409), while its gaps are usually too narrow, and its spin splittings have had only one test against measurement (Sakano et al., arXiv:1205.3005)."}, "notes": ["The bands, and so the gap, were made self-consistent with spin–orbit coupling, with no atom moved.", "The crystal has an inversion, which with time reversal keeps every level twofold, so no band's spins are split.", "The remaining notes are on the crystal's structure and ground state.", "The ground state's two gaps alone don't show whether spin–orbit coupling has inverted the bands.", "Without spin–orbit coupling, the gap in r²SCAN+rVV10 of a compound of Pb, Bi or Po can be far wider than the real one, as it is in PbTe and Bi₂Te₃.", "With spin–orbit coupling a gap in r²SCAN+rVV10 is usually too narrow, unless the bands are inverted, so it needn't be nearer the real one than the gap without."], "caution": "Some of these results are doubtful; see the notes after them.", "values": {"r²SCAN_gap_without_the_coupling_eV": 0.48, "r²SCAN_gap_with_the_coupling_eV": 0.1, "valence_top_at": "Γ", "conduction_bottom_at": "Γ", "valence_spin_splitting_meV": 0, "valence_spin_splitting_coefficient_α_eV_Å": 0, "conduction_spin_splitting_meV": 0, "conduction_spin_splitting_coefficient_α_eV_Å": 0}, "structure": {"cell": {"a": 6.127, "c": 10.858}, "sites": [["K", "2b", 0, 0, 0.25], ["K", "4f", "1/3", "2/3", 0.5827], ["Bi", "2c", "1/3", "2/3", 0.25]], "relaxed_in": "r²SCAN+rVV10", "starting_structure": "a measured one from the Crystallography Open Database"}, "ground_state": {"method": "r²SCAN+rVV10", "program": "dft", "energy_above_hull_meV_per_atom": 0, "magnetic_order": "none"}, "notes_on_the_results": {"notes": ["In so narrow a gap the coupling may have inverted the bands, which this calculation doesn't check.", "Without the coupling, neither edge is a threefold level that lies clear of the other bands, so no split-off energy is given."]}, "run_times": {"this_property": ["r²SCAN single point, 2 runs (8 atoms): 7 s (48 k-points) and 15 s (144 k-points) on 4 vCPUs (AMD EPYC).", "r²SCAN single point with band energies, 2 runs (8 atoms, 75 k-points): 12 s (bands at 37 k-points) and 15 s (bands at 57 k-points) on 4 vCPUs (AMD EPYC).", "r²SCAN+SOC single point with band energies (8 atoms, 75 k-points, with a search for the band edges over many further k-points): 8 s on 16 vCPUs (AMD EPYC).", "Together these used 5.4 vCPU-minutes."]}}